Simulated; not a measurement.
{"formula": "KNaMnO2", "space_group": "Cccm", "property": "magnetic ground state among collinear orders", "method": {"name": "r²SCAN+U (U = 1.7 eV on Mn)", "program": "dft", "known_error": "On oxides and halides with a U in our tests, it told rightly whether a magnet has a net moment or is an antiferromagnet in 158 of 184, missed measured ordered moments by 0.3 μB on average, and gave an order to 10 of 11 that really have none. Its competing phases and elements may have used one too. Put on one zero, their energies agreed within 0.13 meV per atom in nine of ten, but about one magnetic run in fifty ended in another state."}, "notes": ["The moments are spins alone, and a site's is that within a sphere whose radius is about 0.4 of its atom's shortest bond.", "In our tests on oxides of divalent Mn or Ni, the gap in r²SCAN with a U was mostly too narrow, by up to 1.8 eV."], "caution": "Some of these results are doubtful; see the notes after them.", "values": {"magnetic_order": "antiferromagnetic", "kind_of_order_is_decided_in_this_method": true, "net_moment_μB_per_formula_unit": 0.0, "site_moments_μB": {"Mn": [3.92, -3.92]}, "list_of_orders": [{"order": "the ground state's order (spins opposed in all of the Mn–Mn pairs at 2.77 Å, all at 4.02 Å and all at 4.84 Å)", "energy_meV_per_magnetic_atom": -109}, {"order": "spins opposed in all of the Mn–Mn pairs at 2.77 Å, all at 4.02 Å and none at 4.84 Å", "energy_meV_per_magnetic_atom": -108}, {"order": "spins opposed in all of the Mn–Mn pairs at 2.77 Å, half at 4.02 Å and all at 4.84 Å", "energy_meV_per_magnetic_atom": -91}, {"order": "spins opposed in all of the Mn–Mn pairs at 2.77 Å, half at 4.02 Å and none at 4.84 Å", "energy_meV_per_magnetic_atom": -90}, {"order": "parallel spins", "energy_meV_per_magnetic_atom": 0}]}, "structure": {"cell": {"a": 9.294, "b": 9.605, "c": 6.939}, "sites": [["K", "4a", 0, 0, 0.25], ["K", "4e", 0.25, 0.25, 0], ["Na", "8g", 0.3512, 0, 0.25], ["Mn", "8l", 0.1076, 0.7323, 0], ["O", "8h", 0, 0.3019, 0.25], ["O", "8l", 0.2216, 0.9152, 0]], "relaxed_in": "r²SCAN+U (U = 1.7 eV on Mn)", "starting_structure": "a calculated one from the Materials Project"}, "ground_state": {"method": "r²SCAN+U", "program": "dft", "energy_above_hull_meV_per_atom": 0}, "notes_on_the_results": {"notes": ["By their coarse meshes of k-points, the list's energies can be several meV off.", "Spins are opposed in all of the Mn–Mn pairs at 2.67 Å. The spins form alternating (100) layers, 2.0 to 2.6 Å apart. The pairs that O bridges at over 140° are Mn–O–Mn at 4.00 Å (161°), all opposed.", "This is the lowest state found from 13 collinear starts. The list's distances and energies, per Mn, are from rougher runs with fewer k-points, on the structure relaxed from parallel spins. With the two compared states relaxed and with the full k-points, this state lies 124 meV per Mn below parallel spins. The list leaves out further states, from −72 up."]}}